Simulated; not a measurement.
{"formula": "RuB2", "space_group": "Pmmn", "property": "Raman spectrum", "method": {"name": "harmonic modes at Γ, from force constants by perturbation theory in r²SCAN", "program": "The DFT code, with our own scripts for the modes and their symmetries", "known_error": "In our tests on 8 metals, half of 23 measured Raman lines were met within 2.1%, but three were 13 to 15% off."}, "notes": ["The lines' areas aren't calculated.", "The k-points can move a metal's low modes far: in our tests a denser mesh raised one by half in one metal, and made a large imaginary one real in another."], "caution": "Some of these results are doubtful; see the notes after them.", "values": {"lines_allowed_by_symmetry": 9, "strongest_line_cm-1": null, "strongest_line_percent_of_area": null, "strongest_line_efficiency_1e-9_per_cm_per_sr": null, "total_efficiency_1e-9_per_cm_per_sr": null, "lines": [{"frequency_cm-1": 139, "symmetry": "B2g", "kinetic_energy_and_motion": "Ru 100%"}, {"frequency_cm-1": 206, "symmetry": "B3g", "kinetic_energy_and_motion": "Ru 98%"}, {"frequency_cm-1": 280, "symmetry": "Ag", "kinetic_energy_and_motion": "Ru 98%"}, {"frequency_cm-1": 554, "symmetry": "B3g", "kinetic_energy_and_motion": "B 98%"}, {"frequency_cm-1": 628, "symmetry": "B1g", "kinetic_energy_and_motion": "B 100%; stretches B–B"}, {"frequency_cm-1": 656, "symmetry": "B2g", "kinetic_energy_and_motion": "B 100%; stretches B–B"}, {"frequency_cm-1": 668, "symmetry": "Ag", "kinetic_energy_and_motion": "B 99%; stretches B–B"}, {"frequency_cm-1": 698, "symmetry": "B3g", "kinetic_energy_and_motion": "B 100%; stretches B–B"}, {"frequency_cm-1": 701, "symmetry": "Ag", "kinetic_energy_and_motion": "B 99%; stretches B–B"}], "optical_modes_by_where_symmetry_allows_them": {"Raman": "3Ag + B1g + 2B2g + 3B3g", "infrared": "2B1u + 2B2u + B3u", "neither Raman nor infrared": "Au"}}, "structure": {"origin_choice": 2, "cell": {"a": 2.867, "b": 4.644, "c": 4.038}, "sites": [["Ru", "2a", 0.25, 0.25, 0.1532], ["B", "4e", 0.25, 0.054, 0.6374]], "relaxed_in": "r²SCAN", "starting_structure": "a measured one from the Crystallography Open Database"}, "ground_state": {"method": "r²SCAN", "program": "dft", "energy_above_hull_meV_per_atom": 0, "magnetic_order": "none"}, "notes_on_the_results": {"notes": ["In r²SCAN the crystal has no gap, so any laser would be in resonance.", "A separate calculation of its harmonic spectrum, by frozen waves, found no imaginary mode at its own wavevectors.", "The remaining notes are on the crystal's structure and ground state.", "Learned potentials relaxed some other structures of this formula and put them higher, and DFT didn't calculate them, so one may still be lower."]}, "run_times": {"this_property": ["r²SCAN DFPT Γ-point phonons with their ground state (6 atoms, 1,584 k-points): 80 s on 16 vCPUs (AMD EPYC)."]}}